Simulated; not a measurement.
{"series": "Permittivity and gap: perovskite SrHfO₃ with 2 M for Sr and 1 O vacancy in 8 formula units, in the lowest arrangement found, stress-free", "what_changes": "M", "about": "These values are gathered from the members' own records, and the series may have further members that aren't given here. A pair of members is compared in the methods that have both. The methods disagree on it if two put it in opposite orders, each by more than any stated margin, and it's otherwise too close to tell if one is within that margin. Signs are counted likewise. A percentage is null where the mean size is within the margin. Agreement between methods doesn't show that they're right.", "quantities": [{"quantity": "1000 over the mean static permittivity", "methods_and_checks": ["DFT in VASP at 0 K, in small ordered cells, from structures that the learned potential PET-MAD proposed. Each functional has its own relaxations. A ferroelectric cell's permittivity is that of one frozen domain. So a dopant or strain that makes it more polar can lower it here, and yet raise it at room temperature, by bringing the Curie point nearer. No such permittivity has a check against measurements. Of the checks against measurements that bear on such cells, r²SCAN+rVV10 passed 2 and missed 1, as the members' records say. It missed the check of changes with doping and alloying. A doped cell is one arrangement in one shape of cell, either of which can decide the sign of a change."], "members": [{"member": "K", "note": "As the cell repeats, its added K atoms form endless rows of sites under 4 Å apart. By formal charges, its ions' shifts give a polarisation in µC/cm² of 2.3 in r²SCAN+rVV10, 2.7 in PBEsol and 2.8 in the LDA.", "r²SCAN+rVV10": 39.5, "PBEsol": 35.2, "LDA": 37.9}, {"member": "Na", "note": "As the cell repeats, its added Na atoms form endless rows of sites under 4 Å apart. By formal charges, its ions' shifts give a polarisation in µC/cm² of 4.6 in r²SCAN+rVV10, 5.2 in PBEsol and 6.1 in the LDA.", "r²SCAN+rVV10": 40.0, "PBEsol": 35.9, "LDA": 38.9}], "agreement": {"margin": 0.5, "all methods": {"on_each_member's_sign": {"agree": 2, "disagree": 0}, "on_each_pair's_order": {"agree": 0, "disagree": 0, "too_close_to_tell": 1}}, "PBEsol against r²SCAN+rVV10": {"on_each_member's_sign": {"agree": 2, "disagree": 0}, "on_each_pair's_order": {"agree": 0, "disagree": 0, "too_close_to_tell": 1}, "mean_difference": -4.2, "mean_absolute_difference_as_percent_of_the_mean_size": 10.6, "mean_absolute_difference_in_changes_between_members_as_percent_of_their_mean_size": null}, "LDA against r²SCAN+rVV10": {"on_each_member's_sign": {"agree": 2, "disagree": 0}, "on_each_pair's_order": {"agree": 0, "disagree": 0, "too_close_to_tell": 1}, "mean_difference": -1.35, "mean_absolute_difference_as_percent_of_the_mean_size": 3.4, "mean_absolute_difference_in_changes_between_members_as_percent_of_their_mean_size": null}}}, {"quantity": "the permittivity between fields of ±1 MV/cm along the most polarisable axis", "methods_and_checks": ["DFT in VASP at 0 K, in small ordered cells, from structures that the learned potential PET-MAD proposed. Each functional has its own relaxations. For such cells it has no check against measurements. A doped cell is one arrangement in one shape of cell, either of which can decide the sign of a change."], "members": [{"member": "K", "note": "As the cell repeats, its added K atoms form endless rows of sites under 4 Å apart.", "r²SCAN+rVV10": 26.3, "PBEsol": 29.9, "LDA": 27.6}, {"member": "Na", "note": "As the cell repeats, its added Na atoms form endless rows of sites under 4 Å apart.", "r²SCAN+rVV10": 25.5, "PBEsol": 29.1, "LDA": 26.7}], "agreement": {"margin": 0.8, "all methods": {"on_each_member's_sign": {"agree": 2, "disagree": 0}, "on_each_pair's_order": {"agree": 0, "disagree": 0, "too_close_to_tell": 1}}, "PBEsol against r²SCAN+rVV10": {"on_each_member's_sign": {"agree": 2, "disagree": 0}, "on_each_pair's_order": {"agree": 0, "disagree": 0, "too_close_to_tell": 1}, "mean_difference": 3.6, "mean_absolute_difference_as_percent_of_the_mean_size": 13.9, "mean_absolute_difference_in_changes_between_members_as_percent_of_their_mean_size": 0.0}, "LDA against r²SCAN+rVV10": {"on_each_member's_sign": {"agree": 2, "disagree": 0}, "on_each_pair's_order": {"agree": 0, "disagree": 0, "too_close_to_tell": 1}, "mean_difference": 1.25, "mean_absolute_difference_as_percent_of_the_mean_size": 4.8, "mean_absolute_difference_in_changes_between_members_as_percent_of_their_mean_size": 12.5}}}, {"quantity": "the gap, in eV", "methods_and_checks": ["DFT in VASP at 0 K, in small ordered cells, from structures that the learned potential PET-MAD proposed. Each functional has its own relaxations, but for the hybrids and any G₀W₀, which are on the r²SCAN+rVV10 structures. Of the checks against measurements that bear on such cells, HSE06 passed 1 and missed none, as the members' records say. A doped cell is one arrangement in one shape of cell, either of which can decide the sign of a change."], "members": [{"member": "K", "note": "As the cell repeats, its added K atoms form endless rows of sites under 4 Å apart.", "r²SCAN+rVV10": 3.15, "PBEsol": 2.77, "LDA": 2.81, "HSE06": 4.2, "dielectric-dependent hybrid": 4.77}, {"member": "Na", "note": "As the cell repeats, its added Na atoms form endless rows of sites under 4 Å apart.", "r²SCAN+rVV10": 3.16, "PBEsol": 2.82, "LDA": 2.85, "HSE06": 4.27, "dielectric-dependent hybrid": 4.87}], "agreement": {"margin": 0.02, "all methods": {"on_each_member's_sign": {"agree": 2, "disagree": 0}, "on_each_pair's_order": {"agree": 0, "disagree": 0, "too_close_to_tell": 1}}, "PBEsol against r²SCAN+rVV10": {"on_each_member's_sign": {"agree": 2, "disagree": 0}, "on_each_pair's_order": {"agree": 0, "disagree": 0, "too_close_to_tell": 1}, "mean_difference": -0.36, "mean_absolute_difference_as_percent_of_the_mean_size": 11.4, "mean_absolute_difference_in_changes_between_members_as_percent_of_their_mean_size": null}, "LDA against r²SCAN+rVV10": {"on_each_member's_sign": {"agree": 2, "disagree": 0}, "on_each_pair's_order": {"agree": 0, "disagree": 0, "too_close_to_tell": 1}, "mean_difference": -0.325, "mean_absolute_difference_as_percent_of_the_mean_size": 10.3, "mean_absolute_difference_in_changes_between_members_as_percent_of_their_mean_size": null}, "HSE06 against r²SCAN+rVV10": {"on_each_member's_sign": {"agree": 2, "disagree": 0}, "on_each_pair's_order": {"agree": 0, "disagree": 0, "too_close_to_tell": 1}, "mean_difference": 1.08, "mean_absolute_difference_as_percent_of_the_mean_size": 34.2, "mean_absolute_difference_in_changes_between_members_as_percent_of_their_mean_size": null}, "dielectric-dependent hybrid against r²SCAN+rVV10": {"on_each_member's_sign": {"agree": 2, "disagree": 0}, "on_each_pair's_order": {"agree": 0, "disagree": 0, "too_close_to_tell": 1}, "mean_difference": 1.66, "mean_absolute_difference_as_percent_of_the_mean_size": 52.8, "mean_absolute_difference_in_changes_between_members_as_percent_of_their_mean_size": null}}}]}